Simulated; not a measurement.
{"formula": "Cu15Al4Ge", "space_group": "P4/mmm", "property": "electric field gradients and quadrupole couplings", "method": {"name": "r²SCAN", "program": "dft", "known_error": "In our tests on 74 crystals, 83 quadrupole couplings of various elements lay typically 10% from the measured ones, and within 25% four times in five, though small ones can be far off."}, "notes": ["The gradients are for atoms at rest. Vzz is the tensor's principal value of largest size. A coupling is the size of eQVzz/h, for the isotope's tabulated quadrupole moment Q (Stone, IAEA, INDC(NDS)-0833, 2021). A site's number counts its element's sites in the structure's order."], "caution": "Some of these results are doubtful; see the notes after them.", "structure": {"cell": {"a": 3.65, "c": 18.201}, "sites": [["Cu", "1a", 0, 0, 0], ["Cu", "2e", 0, 0.5, 0.5], ["Cu", "2g", 0, 0, 0.2003], ["Cu", "2g", 0, 0, 0.4002], ["Cu", "4i", 0, 0.5, 0.1009], ["Cu", "4i", 0, 0.5, 0.3006], ["Al", "2h", 0.5, 0.5, 0.2012], ["Al", "2h", 0.5, 0.5, 0.4005], ["Ge", "1c", 0.5, 0.5, 0]], "relaxed_in": "r²SCAN", "starting_structure": "a calculated one from the Alexandria database"}, "values": {"sites": {"Cu1": {"Vzz_1e21_V_per_m2": -2.5, "asymmetry": 0.0, "Vzz_axis": "along c", "isotope": "63Cu", "quadrupole_coupling_size_MHz": 13.3, "highest_NQR_line_MHz": 6.64}, "Cu2": {"Vzz_1e21_V_per_m2": -2.48, "asymmetry": 0.0, "Vzz_axis": "at right angles to c", "isotope": "63Cu", "quadrupole_coupling_size_MHz": 13.2, "highest_NQR_line_MHz": 6.59}, "Cu3": {"Vzz_1e21_V_per_m2": -2.6, "asymmetry": 0.0, "Vzz_axis": "along c", "isotope": "63Cu", "quadrupole_coupling_size_MHz": 13.8, "highest_NQR_line_MHz": 6.92}, "Cu4": {"Vzz_1e21_V_per_m2": -2.29, "asymmetry": 0.0, "Vzz_axis": "along c", "isotope": "63Cu", "quadrupole_coupling_size_MHz": 12.2, "highest_NQR_line_MHz": 6.09}, "Cu5": {"Vzz_1e21_V_per_m2": -3.08, "asymmetry": 0.11, "Vzz_axis": "at right angles to c", "isotope": "63Cu", "quadrupole_coupling_size_MHz": 16.4, "highest_NQR_line_MHz": 8.21}, "Cu6": {"Vzz_1e21_V_per_m2": -2.42, "asymmetry": 0.04, "Vzz_axis": "at right angles to c", "isotope": "63Cu", "quadrupole_coupling_size_MHz": 12.9, "highest_NQR_line_MHz": 6.44}, "Al1": {"Vzz_1e21_V_per_m2": null}, "Al2": {"Vzz_1e21_V_per_m2": 0.01}, "Ge": {"Vzz_1e21_V_per_m2": null}}}, "ground_state": {"method": "r²SCAN", "program": "dft", "energy_above_hull_meV_per_atom": 18, "magnetic_order": "none"}, "notes_on_the_results": {"notes": ["In 10²¹ V/m², Vzz comes out as +0.06 (asymmetry 0.00) at Al1 and +1.14 (asymmetry 0.00) at Ge. That isn't given as a value, since it changes much with the k-points.", "At Cu1, a coarser mesh of k-points changes the gradient by 8%.", "At Cu4, a coarser mesh of k-points changes the gradient by 6%.", "At Cu5, a coarser mesh of k-points changes the gradient by 5%.", "By Löwdin's projections, Cu1's d orbitals hold 9.74 electrons, and dxy + dx²−y² − (dxz + dyz)/2 − dz² is −0.05, with z along the axis of Vzz; Cu3's d orbitals hold 9.75 electrons, and dxy + dx²−y² − (dxz + dyz)/2 − dz² is −0.03, with z along the axis of Vzz; Cu5's d orbitals hold 9.75 electrons, and dxy + dx²−y² − (dxz + dyz)/2 − dz² is −0.05, with z along the axis of Vzz. These counts move charge from anions to cations, so they compare only between sites with like neighbours, and to about 0.03 electron. A positive imbalance makes Vzz more positive, but uneven p orbitals, which aren't counted, often outweigh it.", "At Al2, a coarser mesh of k-points may change the gradient by up to a quarter, or by 0.04 × 10²¹ V/m² where it is small.", "At Al2 the asymmetry comes out as 0.00, and 27Al's coupling and highest NQR line as 0.05 and 0.015 MHz. Only Vzz is given as a value, and it shows only that the gradient is near zero, since in a metal so small a one may be mostly the k-mesh's noise."]}, "run_times": {"this_property": ["r²SCAN single point with electric field gradients, 2 runs (20 atoms): 24 s (392 k-points) and 54 s (784 k-points) on 16 vCPUs (Intel Xeon).", "r²SCAN single point (20 atoms, 900 k-points): 75 s on 16 vCPUs (Intel Xeon).", "Together these used 41 vCPU-minutes."]}}